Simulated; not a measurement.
{"formula": "Sc2Mn3Co", "space_group": "Cmcm", "property": "orbital make-up of the electronic states", "method": {"name": "r²SCAN, with Löwdin's projections of the states", "program": "our DFT code", "known_error": "In our tests on 61 crystals, our DFT code and VASP agreed within 0.05 eV on a centre and 1 point on a share nine times in ten, but another choice of orbitals often changes a share by 10 to 60% of itself, and typically moves a centre by 0.1 eV, or by 0.3 for an early metal's d and 0.7 for a metal's p."}, "notes": ["Our DFT code projects the states on free atoms' orbitals, made orthogonal by Löwdin's method, and our own script averages over energy, so counts and shares are approximate.", "A shell's centre is the mean energy of the middle 80% of its filled states, over all its element's atoms, and its marks are the means around their 10% and 90% points. Its count includes its share of the bonds, so a formally empty shell has one too.", "Energies are from the Fermi level, and states are counted down to −12 eV, or −17 for Sc 3d. A shell may have gaps between its marks, so its centre is a mean and needn't be a level. Weight in a distant band can pull a mark far out, and the centre too.", "Densities of states are of both spins, and are converged to about 5%, except beside narrow peaks and in dips. Those at the Fermi level are averaged over about 0.1 eV, so beside a steep edge they take in its tail.", "The rest of the states lies in shells that aren't named, such as most elements' outer s, or in no orbital, as between the atoms. Most metals' empty p shells aren't projected on, so their neighbours' counts and shares take in part of that weight.", "The d shell of Sc is wide enough to take in part of the neighbours' states, so its weight in the filled states and at the Fermi level can be too high.", "The remaining notes are on the crystal's structure and ground state.", "r²SCAN puts the magnetic metals Cr, Fe and Co too low in energy beside many of their compounds, so one that has been made can seem unstable, most of all where that element is among its competing phases.", "A non-collinear magnetic order, of which none was calculated, may be lower.", "r²SCAN can give a metal moments that are too large, or that the real one lacks, and can choose the wrong order.", "r²SCAN's large moments on Mn made several metals' volumes over 5% too large in our tests."], "caution": "The crystal's structure or ground state is in some doubt; see the notes after the results.", "structure": {"cell": {"a": 5.262, "b": 8.579, "c": 8.326}, "sites": [["Sc", "8f", 0, 0.3337, 0.0614], ["Mn", "4c", 0, 0.8277, 0.25], ["Mn", "8g", 0.2458, 0.079, 0.25], ["Co", "4a", 0, 0, 0]], "relaxed_in": "r²SCAN", "starting_structure": "a calculated one from the Open Quantum Materials Database"}, "values": {"filled_shells": {"Sc 3d": {"electrons_per_atom": 2.0, "centre_eV": -1.59, "lower_mark_eV": -3.9, "upper_mark_eV": -0.3}, "Mn 3d": {"electrons_per_atom": 5.7, "centre_eV": -2.83, "lower_mark_eV": -4.0, "upper_mark_eV": -0.9}, "Co 3d": {"electrons_per_atom": 7.9, "centre_eV": -1.73, "lower_mark_eV": -3.3, "upper_mark_eV": -0.8}}, "states_at_the_fermi_level_per_eV_per_atom": 0.65, "mean_states_per_eV_per_atom_in_ranges_from_the_fermi_level": {"−1.5 to 0 eV": 1.12, "−0.3 to 0 eV": 0.72, "0 to 0.3 eV": 0.7, "0 to 1.5 eV": 1.12}, "shares_at_the_fermi_level_percent": {"Mn 3d": 38, "Sc 3d": 34, "Co 3d": 11, "the rest": 17}, "states_at_the_fermi_level_per_eV_per_atom_of_its_element": {"Sc 3d": 0.66, "Mn 3d": 0.49, "Co 3d": 0.44}}, "ground_state": {"method": "r²SCAN", "program": "our DFT code", "energy_above_hull_meV_per_atom": 33, "magnetic_order": "ferrimagnetic", "kind_of_order_is_decided_in_this_method": false}, "notes_on_the_results": {"notes": ["Within 1.5 eV of the Fermi level the density of states, per eV and atom and averaged over about 0.1 eV, is highest (1.83) at +1.20 eV. Within 1.5 eV of the Fermi level it is lowest (0.63) at +0.05 eV.", "The remaining notes are on the crystal's structure and ground state.", "The crystal's relaxation began in space group P6_3/mmc with 12 atoms in the primitive cell, and didn't keep that symmetry.", "The magnetic order is undecided, since the runs disagree on how the lowest states rank."]}, "run_times": {"this_property": ["Our DFT code, r²SCAN single point with density of states (12 atoms, 320 k-points, 1,800-point k-mesh for the density of states, spin-polarised): 86 s on 16 vCPUs (AMD EPYC)."]}}